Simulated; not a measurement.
{"formula": "C10H8F2O2", "space_group": "P1", "property": "spin–orbit splittings at the band edges", "method": {"name": "r²SCAN with spin–orbit coupling", "program": "dft", "known_error": "In our tests on 11 semiconductors with no atom heavier than tellurium, r²SCAN's split-off energies were typically 5% under the measured ones (in Carrier and Wei, arXiv:cond-mat/0403409), while its gaps are usually too narrow, and its spin splittings have had only one test against measurement (Sakano et al., arXiv:1205.3005)."}, "notes": ["The bands, and so the gap, were made self-consistent with spin–orbit coupling, with no atom moved.", "Coordinates of k are in the reciprocal axes of the conventional cell.", "The remaining notes are on the crystal's structure and ground state.", "In a crystal of molecules, the gap in r²SCAN+rVV10 was typically 35 to 45% narrower than by G₀W₀ in our tests."], "values": {"r²SCAN_gap_without_the_coupling_eV": 3.75, "r²SCAN_gap_with_the_coupling_eV": 3.75, "valence_top_at": "zone-boundary point k = (0, 0.5, 0.5)", "conduction_bottom_at": "zone-boundary point k = (0.5, 0.5, 0.5)", "valence_spin_splitting_meV": 0, "valence_spin_splitting_coefficient_α_eV_Å": "under 0.05", "conduction_spin_splitting_meV": 0, "conduction_spin_splitting_coefficient_α_eV_Å": "under 0.05"}, "structure": {"cell": {"a": 5.335, "b": 8.358, "c": 9.806, "alpha": 71.27, "beta": 75.35, "gamma": 77.57}, "sites": [["C", "1a", 0, 0, 0], ["C", "1a", 0.0008, 0.6644, 0.1759], ["C", "1a", 0.1518, 0.7718, 0.1897], ["C", "1a", 0.1569, 0.9393, 0.1042], ["C", "1a", 0.3975, 0.1997, 0.498], ["C", "1a", 0.4026, 0.7774, 0.7602], ["C", "1a", 0.386, 0.6034, 0.626], ["C", "1a", 0.4413, 0.0309, 0.5808], ["C", "1a", 0.5617, 0.311, 0.9899], ["C", "1a", 0.5974, 0.2746, 0.3911], ["C", "1a", 0.6796, 0.7612, 0.6628], ["C", "1a", 0.6884, 0.9358, 0.557], ["C", "1a", 0.676, 0.6185, 0.5946], ["C", "1a", 0.7402, 0.1535, 0.8226], ["C", "1a", 0.8528, 0.3209, 0.9527], ["C", "1a", 0.84, 0.1751, 0.3714], ["C", "1a", 0.8412, 0.8976, 0.9848], ["C", "1a", 0.8436, 0.7303, 0.0717], ["C", "1a", 0.8921, 0.0061, 0.4513], ["C", "1a", 0.965, 0.1703, 0.8881], ["H", "1a", 0.0064, 0.5333, 0.2433], ["H", "1a", 0.0868, 0.9356, 0.4319], ["H", "1a", 0.1453, 0.1917, 0.8073], ["H", "1a", 0.2812, 0.0172, 0.118], ["H", "1a", 0.2879, 0.6919, 0.5395], ["H", "1a", 0.3469, 0.4747, 0.6446], ["H", "1a", 0.3907, 0.777, 0.8727], ["H", "1a", 0.4345, 0.4317, 0.9908], ["H", "1a", 0.5082, 0.2155, 0.0952], ["H", "1a", 0.5627, 0.4066, 0.3268], ["H", "1a", 0.7613, 0.6504, 0.4774], ["H", "1a", 0.7849, 0.499, 0.6494], ["H", "1a", 0.7715, 0.1822, 0.7036], ["H", "1a", 0.8325, 0.7278, 0.7271], ["H", "1a", 0.896, 0.4407, 0.8707], ["H", "1a", 0.9325, 0.3101, 0.0475], ["O", "1a", 0.2637, 0.9455, 0.6892], ["O", "1a", 0.2784, 0.648, 0.7618], ["O", "1a", 0.5181, 0.2594, 0.8714], ["O", "1a", 0.6979, 0.9749, 0.879], ["F", "1a", 0.0394, 0.2478, 0.2703], ["F", "1a", 0.1603, 0.2945, 0.5219], ["F", "1a", 0.3038, 0.7077, 0.2927], ["F", "1a", 0.6927, 0.6304, 0.0551]], "relaxed_in": "r²SCAN+rVV10", "starting_structure": "a measured one from the Crystallography Open Database"}, "ground_state": {"method": "r²SCAN+rVV10", "program": "dft", "energy_above_hull_meV_per_atom": 288, "magnetic_order": "none"}, "notes_on_the_results": {"notes": ["Without the coupling, neither edge is a threefold level that lies clear of the other bands, so no split-off energy is given.", "Spins at the valence edge: the band's two branches lie within 1 meV of each other. Near the zone-boundary point k = (0, 0.5, 0.5) they have no splitting that is linear in k, or one with a coefficient under 0.05 eV Å.", "Spins at the conduction edge: the band's two branches lie within 1 meV of each other. Near the zone-boundary point k = (0.5, 0.5, 0.5) they have no splitting that is linear in k, or one with a coefficient under 0.05 eV Å.", "The remaining notes are on the crystal's structure and ground state.", "Its volume ends 8% smaller than in the measured structure from which it began. The calculation leaves out thermal and zero-point expansion."]}, "run_times": {"this_property": ["r²SCAN single point, 2 runs (44 atoms): 6 s (30 k-points) and 25 s (105 k-points) on 16 vCPUs.", "r²SCAN single point with band energies, 3 runs (44 atoms, 30 k-points): from 6 s (bands at 15 k-points) to 22 s (bands at 114 k-points) on 16 vCPUs, summing to 42 s.", "r²SCAN+SOC single point with band energies (44 atoms, 30 k-points, with a search for the band edges over many further k-points): 63 s on 16 vCPUs (AMD EPYC).", "Together these used 36 vCPU-minutes."]}}